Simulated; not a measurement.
{"formula": "Na3Bi(AsO4)(BO3)", "space_group": "P2_1/m", "property": "electric field gradients and quadrupole couplings", "method": {"name": "r²SCAN", "program": "dft", "known_error": "In our tests on 74 crystals, 83 quadrupole couplings of various elements lay typically 10% from the measured ones, and within 25% four times in five, though small ones can be far off."}, "notes": ["The gradients are for atoms at rest. Vzz is the tensor's principal value of largest size. A coupling is the size of eQVzz/h, for the isotope's tabulated quadrupole moment Q (Stone, IAEA, INDC(NDS)-0833, 2021, and for Bi arXiv:2503.19488). A site's number counts its element's sites in the structure's order. The gradients are calculated with harder PAW data than usual, which can change the gradients at elements other than Bi by about a tenth.", "Spin–orbit coupling is left out, which can move the gradients at and beside Bi. In our tests it moved some heavy elements' by next to nothing, and Bi's in Bi₂Se₃ by over half.", "The remaining notes are on the crystal's structure and ground state.", "With spin–orbit coupling a gap in r²SCAN is usually too narrow, so it needn't be nearer the real one than the gap without."], "values": {"sites": {"Na1": {"Vzz_1e21_V_per_m2": 1.82, "asymmetry": 0.29, "isotope": "23Na", "quadrupole_coupling_size_MHz": 4.58, "highest_NQR_line_MHz": 2.32}, "Na2": {"Vzz_1e21_V_per_m2": -1.02, "asymmetry": 0.67, "isotope": "23Na", "quadrupole_coupling_size_MHz": 2.56, "highest_NQR_line_MHz": 1.37}, "Bi": {"Vzz_1e21_V_per_m2": -42.0, "asymmetry": 0.25, "Vzz_axis": "towards a neighbouring O", "isotope": "209Bi", "quadrupole_coupling_size_MHz": 429, "highest_NQR_line_MHz": 71.1}, "B": {"Vzz_1e21_V_per_m2": 3.05, "asymmetry": 0.44, "isotope": "11B", "quadrupole_coupling_size_MHz": 3.0, "highest_NQR_line_MHz": 1.54}, "As": {"Vzz_1e21_V_per_m2": -3.9, "asymmetry": 0.45, "isotope": "75As", "quadrupole_coupling_size_MHz": 29.3, "highest_NQR_line_MHz": 15.1}, "O1": {"Vzz_1e21_V_per_m2": 11.9, "asymmetry": 0.28, "isotope": "17O", "quadrupole_coupling_size_MHz": 7.38, "highest_NQR_line_MHz": 2.18}, "O2": {"Vzz_1e21_V_per_m2": 3.9, "asymmetry": 0.05, "isotope": "17O", "quadrupole_coupling_size_MHz": 2.41, "highest_NQR_line_MHz": 0.723}, "O3": {"Vzz_1e21_V_per_m2": 12.4, "asymmetry": 0.14, "isotope": "17O", "quadrupole_coupling_size_MHz": 7.7, "highest_NQR_line_MHz": 2.3}, "O4": {"Vzz_1e21_V_per_m2": -4.77, "asymmetry": 0.26, "isotope": "17O", "quadrupole_coupling_size_MHz": 2.95, "highest_NQR_line_MHz": 0.874}, "O5": {"Vzz_1e21_V_per_m2": 4.84, "asymmetry": 0.55, "isotope": "17O", "quadrupole_coupling_size_MHz": 3.0, "highest_NQR_line_MHz": 0.854}, "O6": {"Vzz_1e21_V_per_m2": 11.7, "asymmetry": 0.28, "isotope": "17O", "quadrupole_coupling_size_MHz": 7.22, "highest_NQR_line_MHz": 2.13}}}, "structure": {"cell": {"a": 5.288, "b": 7.174, "c": 9.511, "beta": 92.13}, "sites": [["Na", "2e", 0.2287, 0.25, 0.4399], ["Na", "4f", 0.2441, 0.5081, 0.7301], ["Bi", "2e", 0.7665, 0.25, 0.8475], ["B", "2e", 0.7377, 0.25, 0.5662], ["As", "2e", 0.2925, 0.25, 0.1039], ["O", "2e", 0.2018, 0.25, 0.9298], ["O", "2e", 0.5194, 0.25, 0.6454], ["O", "2e", 0.6089, 0.25, 0.1139], ["O", "2e", 0.7369, 0.25, 0.4261], ["O", "2e", 0.9652, 0.25, 0.6494], ["O", "4f", 0.1785, 0.0664, 0.1949]], "relaxed_in": "r²SCAN", "starting_structure": "a calculated one from the Materials Project"}, "ground_state": {"method": "r²SCAN", "program": "dft", "energy_above_hull_meV_per_atom": 26, "magnetic_order": "none"}, "notes_on_the_results": {"notes": ["By Löwdin's projections, Bi's p orbital along the axis of Vzz holds 0.58 electrons, and the two across it 0.50 each on average. These counts move charge from anions to cations, so they compare only between sites with like neighbours, and to about 0.03 electron. In our tests an imbalance of under 0.2 electron followed the gradient poorly.", "The remaining notes are on the crystal's structure and ground state.", "Without spin–orbit coupling, a wide gap in r²SCAN of an oxide of Bi is typically within about 10% of the measured edge of absorption."]}, "run_times": {"this_property": ["r²SCAN single point with electric field gradients (26 atoms, 112 k-points, 800 eV cutoff): 43 s on 16 vCPUs (Intel Xeon).", "r²SCAN single point (26 atoms, 112 k-points): 28 s on 16 vCPUs (Intel Xeon).", "Together these used 19 vCPU-minutes."]}}